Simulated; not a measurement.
{"formula": "Ta3Ge", "space_group": "P4_2/n", "property": "surface energy and work function", "of": {"face": "(1 1 0)", "termination": "Ta, with Ta at 0.23 Å and TaGe at 0.52 Å beneath it as cut"}, "method": {"name": "r²SCAN on a slab", "program": "dft", "known_error": "In our r²SCAN tests, work functions were 0.2 eV too low on average and up to 0.7 (37 faces of 16 crystals), and five elements' mean surface energies within 21% of measurement; compounds' are untested."}, "notes": ["The surface stress is rough: in our test on one face of a metal, it went from 0.8 to 1.9 N/m with the mesh and the thickness.", "The cut breaks 31.5 Ta–Ta (2.88 to 3.61 Å) and 15.8 Ta–Ge (2.61 to 2.86 Å) bonds per nm², for the two new faces together.", "The slab is bare and stoichiometric. A learned potential (PET-OMat) chose its cut and starting positions, from which r²SCAN relaxed it. A reconstruction may have been missed, and no other thickness was tried.", "The values leave out spin–orbit coupling."], "caution": "The crystal's structure or ground state is in some doubt; see the notes after the results.", "structure": {"origin_choice": 2, "cell": {"a": 10.254, "c": 5.249}, "sites": [["Ta", "8g", 0.0375, 0.562, 0.2349], ["Ta", "8g", 0.1007, 0.2323, 0.03], ["Ta", "8g", 0.151, 0.6647, 0.7169], ["Ge", "8g", 0.0463, 0.2213, 0.5336]], "relaxed_in": "r²SCAN", "starting_structure": "a calculated one from the Materials Project", "slab": {"atoms": 64, "thickness_A": 14.5, "surface_cell": {"a": 5.25, "b": 14.5, "gamma": 90.0}}}, "values": {"surface_energy_J_per_m2": 2.07, "work_function_eV": 3.74, "tensile_surface_stress_averaged_over_directions_N_per_m": 0.4, "outer_atoms_move_out_from_slab_middle_A": {"Ta": -0.34}}, "ground_state": {"method": "r²SCAN", "program": "dft", "energy_above_hull_meV_per_atom": 0, "magnetic_order": "none"}, "notes_on_the_results": {"notes": ["The remaining notes are on the crystal's structure and ground state.", "Only estimates put some other structures of this formula higher, so one may still be lower. They rest partly on a stored DFT result in the DFT code's r²SCAN+rVV10, shifted by a fit to the scale of the DFT code's r²SCAN, and partly on a structure that a learned potential relaxed, and DFT didn't."]}, "run_times": {"this_property": ["The learned potential PET-OMat, first guess at the structure, which DFT may not use (32 atoms): 8 s on 4 vCPUs (Intel Xeon).", "The learned potential PET-OMat, screening and relaxations of candidate slabs, 4 runs: from 46 s (at most 112 atoms, 1 face) to 4.5 min (at most 112 atoms, 10 faces) on 16 vCPUs, summing to 9.2 min.", "r²SCAN relaxation in a fixed cell, 4 runs (cell with vacuum): from 74 s (64 atoms, 21 k-points, 6 steps) to 5.4 min (64 atoms, 16 k-points, 11 steps) on 16 vCPUs (AMD EPYC), summing to 11 min.", "r²SCAN single point (64 atoms, 44 k-points, cell with vacuum): 5 s on one H100 GPU.", "r²SCAN single point, 2 runs (32 atoms): 2.8 min (396 k-points) and 3.2 min (462 k-points) on 4 vCPUs (Intel Xeon 6975P-C).", "r²SCAN single point, 4 runs: from 62 s (32 atoms, 66 k-points, cell with vacuum) to 2.2 min (64 atoms, 36 k-points, cell with vacuum) on 16 vCPUs (AMD EPYC), summing to 6.3 min.", "Together these used 7.6 vCPU-hours and 5 s of an H100.", "These runs were for 4 cuts of its faces together."]}}